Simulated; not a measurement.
{"formula": "Zn3In2Se6", "space_group": "R3", "property": "refractive index and optical absorption", "method": {"name": "r²SCAN+rVV10 by independent particles, moved to HSE06's gap, without excitons, local fields, phonons or spin–orbit coupling", "program": "dft", "known_error": "In our tests on 54 crystals with direct gaps over 1.2 eV, it missed the refractive index measured below the gap by 3% on average, while Abbe numbers were about a quarter too high, and absorption near the edge was often only half the measured."}, "notes": ["The onsets share the error of HSE06's gap. In our tests on 150 semiconductors to which it gave 1 to 4 eV, HSE06 missed the measured gap by 0.3 eV on average, and was up to about 1 eV too narrow in ionic ones.", "The remaining notes are on the crystal's structure and ground state.", "The gap in r²SCAN+rVV10 is typically 20 to 30% too narrow, by our tests."], "caution": "Some of these results are doubtful; see the notes after them.", "values": {"refractive_index_at_long_wavelengths": 2.56, "electronic_permittivity": 6.57, "refractive_index_at_589_nm": 2.85, "refractive_index_at_589_nm_by_polarisation": {"across c": 2.87, "along c": 2.81}, "birefringence_at_long_wavelengths": 0.012, "birefringence_at_589_nm": 0.059, "abbe_number": null, "onset_of_direct_absorption_at_1_per_μm_eV": 1.97, "onset_above_band_gap_eV": 0.09, "onset_of_direct_absorption_at_10_per_μm_eV": 3.3, "direct_absorption_at_589_nm_per_μm": 2.7, "efficiency_of_an_ideal_solar_cell_0.5_μm_thick_by_direct_absorption_percent": 22.4}, "structure": {"cell": {"a": 6.956, "c": 19.848}, "sites": [["Zn", "9b", 0.0016, 0.3139, 0], ["In", "3a", 0, 0, 0.1632], ["In", "3a", 0, 0, 0.4964], ["Se", "3a", 0, 0, 0.2957], ["Se", "3a", 0, 0, 0.6279], ["Se", "3a", 0, 0, 0.9503], ["Se", "9b", 0.0363, 0.3699, 0.456]], "relaxed_in": "r²SCAN+rVV10", "starting_structure": "a calculated one, made by putting other elements into a structure from the Materials Project or the Crystallography Open Database and relaxing it with the learned potential PET-OMat"}, "ground_state": {"method": "r²SCAN+rVV10", "program": "dft", "energy_above_hull_meV_per_atom": 19, "magnetic_order": "none"}, "notes_on_the_results": {"notes": ["Every transition is moved up by 0.50 eV, which makes the least direct gap 1.89 eV, as in HSE06. That is also its band gap.", "The transition across r²SCAN+rVV10's least direct gap, at Γ, is allowed: its Kane energy 2|p|²/m is 2.50 eV, as a mean over polarisations (0.00 across c and 7.5 along c). Another strong transition lies only 0.08 eV higher, and isn't counted.", "The polarisations' onsets lie close together: their spread, from where one reaches 1 per μm to where all do, is 0.08 eV.", "Up to 9 eV, the mean ε₂, smoothed by 0.1 eV, has peaks of 11 at 5.4 eV and 9.5 at 6.7 eV.", "Light of 589 nm lies above the direct gap, so the index there is the real part of a complex one, which we haven't tested and which can change fast with the wavelength. The mean index rises by 0.0415 from 656 to 486 nm, for an Abbe number of 44.5, which doesn't count, since the crystal absorbs at or near those wavelengths.", "Sunlight (AM1.5G) offers 17.3 mA/cm² above the band gap of 1.89 eV, of which a film 500 nm thick on a mirror, with no reflection at its front, absorbs 15.4. With only the radiative loss of a perfect absorber with that gap, a film's efficiency would be 22.4%.", "Spin–orbit coupling, which is left out, narrows the band gap by 0.09 eV, and may move the onsets by as much."]}, "run_times": {"this_property": ["HSE06 single point (11 atoms, 4×4×4 k-mesh): 29 s on 16 vCPUs (AMD EPYC).", "r²SCAN+rVV10 single point with independent-particle optics (11 atoms, 4×4×4 k-mesh, 130 bands, k·p interpolation between the k-points): 54 s on 4 vCPUs (AMD EPYC).", "r²SCAN+rVV10 single point with independent-particle optics (11 atoms, 4×4×4 k-mesh, 1 k-point for the optics, 17 empty bands): 50 s on 4 vCPUs (AMD EPYC).", "Together these used 15 vCPU-minutes."]}}